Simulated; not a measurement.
{"formula": "SrCaAl2", "space_group": "Cmcm", "property": "plasma frequency and Fermi velocity", "method": {"name": "r²SCAN", "program": "The DFT code and BoltzTraP2 26.3.1", "known_error": "In our tests on 28 metals, its plasma frequencies missed the measured ones by 13% in the median and were mostly too high, most of all in the magnets Fe and FeSn, at 1.7 and 2.6 times the measured."}, "notes": ["BoltzTraP2 interpolated the bands from 2392 irreducible k-points. The sums over the Fermi surface are at 300 K, without spin–orbit coupling. The plasma frequency is Drude's, unscreened. All electrons are taken to have one mean free path λ, which isn't calculated. Correlations that make electrons heavier are left out."], "values": {"plasma_frequency_eV": 2.28, "rms_fermi_velocity_1e5_m_per_s": 4.12, "resistivity_times_mean_free_path_1e-16_ohm_m2": 42.3, "lowest_plasma_frequency_eV": 1.82, "highest_plasma_frequency_eV": 2.61, "resistivity_times_mean_free_path_along_best_axis_1e-16_ohm_m2": 34.1, "resistivity_times_mean_free_path_along_worst_axis_1e-16_ohm_m2": 56.2}, "structure": {"cell": {"a": 4.467, "b": 16.261, "c": 7.668}, "sites": [["Sr", "4c", 0, 0.1058, 0.25], ["Ca", "4c", 0, 0.3748, 0.25], ["Al", "8f", 0, 0.2505, 0.5831]], "relaxed_in": "r²SCAN", "starting_structure": "a calculated one from the Alexandria database"}, "ground_state": {"method": "r²SCAN", "program": "dft", "energy_above_hull_meV_per_atom": 60, "magnetic_order": "none"}, "notes_on_the_results": {"notes": ["The plasma frequency is 2.61 eV along c, 2.35 along a and 1.82 along b, with a root mean square of 2.28. On their own k-mesh, these sums have 0.41 states per eV and atom at the Fermi level.", "The resistivity times λ is 34.1 × 10⁻¹⁶ Ω m² along c, 42.0 along a and 56.2 along b, with a harmonic mean of 42.3."]}, "run_times": {"this_property": ["r²SCAN single point with band energies (8 atoms, 162 k-points, bands at 64 k-points): 15 s on 4 vCPUs (Intel Xeon).", "r²SCAN single point with band energies, 8 runs (8 atoms, 162 k-points): from 6 s (bands at 320 k-points) to 58 s (bands at 2,392 k-points) on 16 vCPUs, summing to 2.5 min.", "BoltzTraP2, band interpolation and Boltzmann transport, 5 runs (8 atoms, 7 bands): from 3 s (64 irreducible k-points) to 26 s (2,392 irreducible k-points) on 4 vCPUs (Intel Xeon), summing to 49 s.", "Together these used 44 vCPU-minutes."]}}